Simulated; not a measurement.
{"formula": "Sc5Rh6In", "space_group": "Immm", "property": "electric field gradients and quadrupole couplings", "method": {"name": "r²SCAN", "program": "dft", "known_error": "In our tests on 74 crystals, 83 quadrupole couplings of various elements lay typically 10% from the measured ones, and within 25% four times in five, though small ones can be far off."}, "notes": ["The gradients are for atoms at rest. Vzz is the tensor's principal value of largest size. A coupling is the size of eQVzz/h, for the isotope's tabulated quadrupole moment Q (Stone, IAEA, INDC(NDS)-0833, 2021). A site's number counts its element's sites in the structure's order.", "Spin–orbit coupling is left out, which can move the gradients at and beside In. In our tests it moved some heavy elements' by next to nothing, and Bi's in Bi₂Se₃ by over half."], "caution": "Some of these results are doubtful; see the notes after them.", "values": {"sites": {"Sc1": {"Vzz_1e21_V_per_m2": -1.28, "asymmetry": 0.03, "isotope": "45Sc", "quadrupole_coupling_size_MHz": 6.83, "highest_NQR_line_MHz": 1.46}, "Sc2": {"Vzz_1e21_V_per_m2": 0.45, "asymmetry": 0.04, "isotope": "45Sc", "quadrupole_coupling_size_MHz": 2.37, "highest_NQR_line_MHz": 0.508}, "Sc3": {"Vzz_1e21_V_per_m2": 0.13, "asymmetry": 0.68, "isotope": "45Sc", "quadrupole_coupling_size_MHz": 0.672, "highest_NQR_line_MHz": 0.137}, "Rh1": {"Vzz_1e21_V_per_m2": 3.56, "asymmetry": 0.98}, "Rh2": {"Vzz_1e21_V_per_m2": -3.03, "asymmetry": 0.3}, "In": {"Vzz_1e21_V_per_m2": 0.2, "asymmetry": 0.08, "Vzz_axis": "along b", "isotope": "115In", "quadrupole_coupling_size_MHz": 3.72, "highest_NQR_line_MHz": 0.619}}}, "structure": {"cell": {"a": 4.525, "b": 6.442, "c": 13.545}, "sites": [["Sc", "2a", 0, 0, 0], ["Sc", "4i", 0, 0, 0.3392], ["Sc", "4j", 0.5, 0, 0.1691], ["Rh", "4h", 0, 0.2589, 0.5], ["Rh", "8l", 0, 0.2462, 0.1685], ["In", "2d", 0.5, 0, 0.5]], "relaxed_in": "r²SCAN", "starting_structure": "a guess, made by putting other elements into another crystal's structure, and relaxing or resizing it with learned potentials"}, "ground_state": {"method": "r²SCAN", "program": "dft", "energy_above_hull_meV_per_atom": 7, "magnetic_order": "none"}, "notes_on_the_results": {"notes": ["At In, a coarser mesh of k-points changes the gradient by 16%.", "By Löwdin's projections, In's p orbital along the axis of Vzz holds 0.83 electrons, and the two across it 0.84 each on average. These counts move charge from anions to cations, so they compare only between sites with like neighbours, and to about 0.03 electron. In our tests an imbalance of under 0.2 electron followed the gradient poorly.", "At Sc1, Sc2, Sc3, Rh1 and Rh2, a coarser mesh of k-points may change the gradient by up to a quarter, or by 0.04 × 10²¹ V/m² where it is small.", "Where the asymmetry is near 1, Vzz's sign and axis say little."]}, "run_times": {"this_property": ["r²SCAN single point with electric field gradients, 2 runs (12 atoms): 11 s (480 k-points) and 18 s (960 k-points) on 16 vCPUs (AMD EPYC).", "r²SCAN single point (12 atoms, 480 k-points): 18 s on 16 vCPUs (AMD EPYC).", "Together these used 13 vCPU-minutes."]}}